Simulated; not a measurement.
{"material": "amorphous SiO₂/largely crystalline HfO₂ with an oxide layer of 75% Lu and 25% Dy", "family": "dipole layers between amorphous silica and largely crystalline hafnia", "design": {"dopant": "Dy", "codopant": "Lu", "share": 75}, "added_cations_1e14_per_cm2": {"Dy": 1.81, "Lu": 5.44}, "method": "Learned potentials made this structure. NEP89 quenched the two films, and PET-MAD relaxed them, and then, with every mass set to 25 u, melted the middle of the stack at 5000 K, held it at 3200 K for 4.5 ps, cooled it to 1400 K in 9 ps and then to 100 K, and relaxed it. r²SCAN in our DFT code at 500 eV (PAW, Γ point, dipole correction) then relaxed it for up to 12 steps, towards 0.12 eV/Å. Atoms tagged 0 stayed where the potentials put them, and those tagged 2 moved as one body. The undoped stacks' and crystalline oxides' values were calculated beforehand in our DFT code, with the same PAW files. A threshold shift is the vacuum step of a blank, which is the same stack with a layer of HfO₂, less this stack's. The learned potential is poor for open 4f shells, so it melted Y in place of Dy, and only the DFT relaxation tells the two apart. There Dy is trivalent, with its 4f electrons held in the core, so their levels are left out of the gap.", "check_against_measurements": "This method missed its check: for six elements, differences between mean shifts were 0.32 V off, where 0.25 was allowed and predicting no change gives 0.44. That supports a large change's direction, and not its size. The other quantities are unchecked. Measured with Dy alone, in other stacks: about −0.25 V from a 1 nm cap, of which an unknown share reached the interface (Van Elshocht et al., Journal of Vacuum Science and Technology B 27, 209, 2009). No measured shift was compared for Lu.", "limits": "There is no silicon channel, gate metal or fixed charge, and the layer was put at the interface by hand. The potentials have no explicit long-range electrostatics. PET-MAD's energies favour large dipoles more than r²SCAN's do, so it probably exaggerates differences between layers. The slab's free faces can set its gap. The melt's height is fixed by an assumed volume for each oxide, which the added thickness mostly repeats.", "note": "This is one small glass. Its step scatters from glass to glass by 0.6 to 1.2 V, depending on the layer, so only the mean of many is a prediction. A state's shares are as our DFT code divides it among the atoms, and another division would give other shares.", "caution": "Some of these results are doubtful; see the notes after them.", "zero_of_the_shifts": "The blank only adds HfO₂ to HfO₂, which should shift nothing, yet its vacuum step lies 0.26 ± 0.05 V from that of the stack with no layer, for an unknown cause. So the zero of these shifts is unsure by about that much, and those from the blank were mostly more negative than the measured ones.", "threshold_shift_of_all_cells_V": {"mean": -0.384, "standard_error": 0.072, "cells": 127, "mean_from_the_stack_with_no_layer": -0.117}, "r2SCAN": {"vacuum_step_hafnia_less_silica_eV": -1.658, "slab_gap_eV": 3.985, "highest_filled_state_shares": {"O": 0.93, "Si": 0.02, "Hf": 0.01, "Lu": 0.04, "Dy": 0.0}, "lowest_empty_state_shares": {"O": 0.4, "Si": 0.0, "Hf": 0.6, "Lu": 0.0, "Dy": 0.0}, "threshold_shift_V": 0.05, "largest_force_left_eV_per_angstrom": 0.118, "dopants": {"Dy": {"effective_coordination_number": 6.63, "oxygen_bond_angstrom": 2.301, "share_of_its_oxygens_on_Si": 0.5, "share_of_its_oxygens_on_Hf": 0.57}, "Lu": {"effective_coordination_number": 4.77, "oxygen_bond_angstrom": 2.172, "share_of_its_oxygens_on_Si": 0.48, "share_of_its_oxygens_on_Hf": 0.56}}, "Si_O_Si_bridges": 41, "oxygens_on_one_Si": 14, "O_O_bonds": 0}, "structure_from_the_learned_potentials": {"cell_angstrom": [10.5, 10.5, 29.0], "elements": "O O O Si O Si O Si O O O Si Si O Si O Si O O Si O O O Si Si O O O Si Si O Si O Si O Si O Si O Si O O Si O Si O O O O Si O O O O O O O O O O Si O Si O Si O O O O O Si O Hf Hf O Hf O O O O O O Hf O Hf Hf O Hf O Hf O O O O O Hf Hf Hf O O Hf O Hf O O O O Hf Hf O O O Hf O O O Hf O O Hf O O O Hf O O O O O O Hf O Hf O O O Hf O O Hf O O Hf O O Lu O Dy Dy Lu Lu O O O Lu Lu O O Lu O O O O O", "tags": "11101001101000111110100100000011100101010110010010110101001111001000111022211212212212111122111211121212112121212212112221222121211121221212122111111111111111111111", "positions_angstrom": [[2.531, 5.903, 9.901], [4.478, 8.704, 11.439], [4.647, 0.311, 9.791], [3.048, 6.274, 8.402], [6.46, 5.028, 11.969], [3.704, 4.766, 5.937], [3.866, 1.414, 7.447], [3.618, 9.943, 10.76], [1.309, 5.332, 12.367], [5.513, 8.206, 5.322], [5.629, 5.606, 9.557], [8.765, 9.824, 6.255], [5.03, 0.634, 8.264], [2.208, 0.648, 5.498], [10.314, 9.523, 11.634], [5.788, 0.582, 16.583], [5.63, 7.074, 8.939], [7.698, 2.148, 12.176], [8.56, 1.498, 9.73], [8.962, 6.721, 6.446], [5.185, 3.131, 13.372], [8.94, 5.704, 7.726], [10.147, 10.12, 5.41], [5.14, 4.702, 12.899], [7.987, 1.631, 8.242], [7.657, 6.452, 5.476], [0.04, 3.918, 8.883], [5.44, 9.821, 7.373], [5.764, 9.775, 5.766], [8.961, 4.293, 8.522], [1.08, 9.472, 12.597], [6.139, 8.7, 11.364], [1.041, 1.399, 9.267], [3.611, 1.467, 5.847], [2.461, 5.691, 5.334], [2.59, 2.38, 16.269], [8.666, 0.412, 7.445], [8.953, 1.822, 11.246], [1.766, 6.825, 7.581], [1.105, 10.271, 9.081], [6.324, 6.992, 7.52], [8.025, 4.458, 9.843], [2.392, 4.955, 11.241], [6.371, 1.542, 8.314], [6.106, 6.777, 5.914], [6.571, 8.097, 16.209], [8.414, 3.063, 7.592], [5.112, 5.533, 5.511], [2.437, 9.609, 9.752], [1.471, 6.856, 5.972], [6.472, 8.017, 9.948], [10.468, 9.578, 10.012], [4.819, 0.511, 5.17], [5.628, 0.499, 13.722], [8.879, 8.308, 6.851], [3.85, 4.871, 11.94], [3.632, 4.993, 7.558], [3.628, 3.132, 5.524], [6.732, 7.92, 12.747], [10.234, 2.784, 11.21], [8.406, 7.819, 13.271], [6.7, 10.187, 11.406], [1.202, 9.896, 5.917], [1.726, 8.403, 5.437], [6.477, 4.523, 10.411], [1.096, 9.805, 7.521], [4.09, 7.516, 8.601], [7.354, 10.024, 5.438], [5.712, 3.148, 10.289], [2.116, 3.473, 10.543], [0.756, 2.882, 9.936], [10.402, 6.494, 5.704], [4.09, 9.408, 23.396], [9.347, 9.403, 23.408], [5.237, 0.655, 23.83], [5.768, 7.701, 17.991], [9.611, 5.755, 18.546], [0.311, 2.403, 22.011], [6.666, 3.646, 15.992], [5.562, 5.907, 22.011], [5.233, 4.157, 23.825], [3.946, 8.37, 18.439], [4.086, 5.904, 23.395], [8.093, 2.403, 21.825], [0.304, 0.48, 18.143], [1.428, 0.655, 22.293], [4.638, 2.913, 18.717], [5.816, 2.002, 15.057], [6.467, 5.824, 18.234], [7.941, 5.974, 19.689], [0.314, 9.404, 22.012], [8.088, 5.906, 21.824], [1.618, 0.636, 20.061], [9.425, 9.101, 18.013], [7.438, 4.101, 20.18], [1.423, 7.653, 22.289], [0.686, 4.481, 17.841], [8.461, 2.345, 19.754], [6.972, 0.764, 20.216], [2.797, 0.659, 23.768], [2.811, 9.422, 19.682], [10.49, 7.649, 23.823], [0.168, 7.593, 18.752], [5.232, 7.655, 23.826], [4.367, 6.605, 16.616], [1.698, 3.87, 19.674], [8.051, 0.655, 23.786], [2.622, 7.678, 16.572], [4.087, 2.404, 23.398], [1.387, 7.048, 15.246], [2.836, 5.901, 21.806], [1.517, 9.229, 17.912], [1.424, 4.153, 22.29], [2.842, 9.416, 21.808], [2.076, 1.465, 15.057], [5.568, 9.408, 22.016], [2.919, 2.312, 19.615], [2.106, 1.639, 17.713], [2.793, 4.156, 23.764], [9.345, 2.4, 23.407], [0.308, 5.902, 22.007], [9.228, 7.672, 20.147], [8.048, 7.655, 23.781], [6.678, 4.155, 22.307], [10.49, 4.152, 23.825], [4.141, 0.472, 19.596], [2.84, 2.402, 21.807], [9.526, 0.446, 11.991], [2.794, 7.657, 23.758], [9.49, 0.525, 19.707], [8.184, 9.403, 19.759], [2.22, 3.933, 16.619], [9.342, 5.901, 23.406], [3.497, 8.828, 15.064], [8.047, 4.154, 23.781], [8.097, 9.412, 21.825], [5.737, 1.071, 18.493], [10.494, 0.652, 23.828], [1.507, 7.904, 20.194], [6.682, 0.656, 22.31], [10.182, 4.34, 15.996], [5.567, 2.405, 22.017], [6.677, 7.656, 22.308], [1.53, 6.382, 17.843], [6.724, 7.674, 20.051], [2.539, 10.325, 13.828], [3.38, 0.49, 11.96], [5.423, 1.647, 11.68], [7.896, 9.952, 16.374], [5.255, 7.633, 14.664], [8.69, 2.846, 16.394], [7.806, 1.389, 15.028], [7.435, 2.137, 18.098], [5.071, 5.659, 14.172], [0.316, 5.62, 14.227], [5.064, 4.471, 17.058], [9.191, 8.387, 11.958], [8.408, 9.034, 14.378], [7.714, 0.233, 13.249], [6.746, 9.571, 18.348], [9.952, 2.867, 18.435], [4.187, 2.62, 16.097], [8.944, 6.451, 13.811], [9.734, 0.866, 16.612]]}, "structure_after_r2SCAN": {"cell_angstrom": [10.5, 10.5, 29.0], "elements": "O O O Si O Si O Si O O O Si Si O Si O Si O O Si O O O Si Si O O O Si Si O Si O Si O Si O Si O Si O O Si O Si O O O O Si O O O O O O O O O O Si O Si O Si O O O O O Si O Hf Hf O Hf O O O O O O Hf O Hf Hf O Hf O Hf O O O O O Hf Hf Hf O O Hf O Hf O O O O Hf Hf O O O Hf O O O Hf O O Hf O O O Hf O O O O O O Hf O Hf O O O Hf O O Hf O O Hf O O Lu O Dy Dy Lu Lu O O O Lu Lu O O Lu O O O O O", "tags": "11101001101000111110100100000011100101010110010010110101001111001000111022211212212212111122111211121212112121212212112221222121211121221212122111111111111111111111", "positions_angstrom": [[2.52, 5.916, 9.895], [4.44, 8.733, 11.44], [4.609, 0.302, 9.774], [3.048, 6.274, 8.402], [6.459, 5.03, 11.98], [3.704, 4.766, 5.937], [3.866, 1.414, 7.447], [3.568, 9.949, 10.738], [1.286, 5.34, 12.337], [5.513, 8.206, 5.322], [5.642, 5.632, 9.58], [8.765, 9.824, 6.255], [5.03, 0.634, 8.264], [2.208, 0.648, 5.498], [10.258, 9.534, 11.589], [5.647, 0.614, 16.527], [5.627, 7.082, 8.934], [7.683, 2.17, 12.142], [8.579, 1.512, 9.721], [8.962, 6.721, 6.446], [5.129, 3.131, 13.308], [8.94, 5.704, 7.726], [10.147, 10.12, 5.41], [5.128, 4.716, 12.894], [7.987, 1.631, 8.242], [7.657, 6.452, 5.476], [0.04, 3.918, 8.883], [5.44, 9.821, 7.373], [5.764, 9.775, 5.766], [8.961, 4.293, 8.522], [1.036, 9.446, 12.535], [6.098, 8.739, 11.338], [1.053, 1.404, 9.275], [3.611, 1.467, 5.847], [2.461, 5.691, 5.334], [2.467, 2.45, 16.167], [8.666, 0.412, 7.445], [8.954, 1.849, 11.234], [1.766, 6.825, 7.581], [1.08, 10.277, 9.072], [6.324, 6.992, 7.52], [8.032, 4.458, 9.85], [2.389, 4.975, 11.23], [6.371, 1.542, 8.314], [6.106, 6.777, 5.914], [6.442, 8.191, 16.123], [8.414, 3.063, 7.592], [5.112, 5.533, 5.511], [2.391, 9.581, 9.749], [1.471, 6.856, 5.972], [6.448, 8.056, 9.931], [10.413, 9.594, 9.972], [4.819, 0.511, 5.17], [5.557, 0.501, 13.669], [8.879, 8.308, 6.851], [3.841, 4.958, 11.948], [3.632, 4.993, 7.558], [3.628, 3.132, 5.524], [6.678, 7.965, 12.73], [10.25, 2.792, 11.216], [8.348, 7.851, 13.243], [6.665, 10.223, 11.362], [1.202, 9.896, 5.917], [1.726, 8.403, 5.437], [6.485, 4.536, 10.415], [1.096, 9.805, 7.521], [4.09, 7.516, 8.601], [7.354, 10.024, 5.438], [5.7, 3.175, 10.267], [2.132, 3.482, 10.546], [0.768, 2.893, 9.936], [10.402, 6.494, 5.704], [3.982, 9.48, 23.305], [9.239, 9.475, 23.317], [5.129, 0.727, 23.739], [5.656, 7.777, 17.908], [9.51, 5.816, 18.493], [0.203, 2.475, 21.921], [6.576, 3.661, 15.906], [5.455, 5.979, 21.92], [5.125, 4.23, 23.734], [3.846, 8.44, 18.384], [3.978, 5.976, 23.304], [7.985, 2.475, 21.734], [0.202, 0.545, 18.074], [1.32, 0.727, 22.203], [4.529, 2.977, 18.598], [5.709, 2.003, 15.0], [6.376, 5.896, 18.118], [7.823, 6.035, 19.592], [0.206, 9.476, 21.922], [7.98, 5.978, 21.734], [1.506, 0.715, 19.97], [9.326, 9.181, 17.942], [7.318, 4.167, 20.086], [1.315, 7.726, 22.199], [0.575, 4.555, 17.762], [8.349, 2.408, 19.664], [6.854, 0.832, 20.135], [2.689, 0.732, 23.678], [2.701, 9.501, 19.598], [10.382, 7.721, 23.732], [0.055, 7.654, 18.682], [5.125, 7.727, 23.736], [4.252, 6.693, 16.542], [1.603, 3.936, 19.589], [7.943, 0.727, 23.696], [2.499, 7.761, 16.521], [3.98, 2.476, 23.307], [1.264, 7.119, 15.202], [2.728, 5.973, 21.716], [1.423, 9.295, 17.825], [1.316, 4.225, 22.2], [2.734, 9.488, 21.717], [1.941, 1.526, 14.966], [5.46, 9.48, 21.926], [2.82, 2.384, 19.519], [2.011, 1.709, 17.62], [2.685, 4.228, 23.673], [9.237, 2.472, 23.317], [0.2, 5.974, 21.917], [9.112, 7.739, 20.066], [7.94, 7.727, 23.69], [6.57, 4.227, 22.216], [10.382, 4.224, 23.735], [4.031, 0.548, 19.53], [2.732, 2.474, 21.716], [9.508, 0.464, 11.978], [2.686, 7.729, 23.668], [9.375, 0.598, 19.631], [8.078, 9.473, 19.675], [2.068, 3.998, 16.487], [9.234, 5.973, 23.316], [3.395, 8.888, 15.018], [7.939, 4.226, 23.69], [7.989, 9.484, 21.734], [5.619, 1.142, 18.418], [10.386, 0.724, 23.737], [1.395, 7.983, 20.111], [6.574, 0.728, 22.22], [10.04, 4.436, 15.954], [5.459, 2.477, 21.926], [6.57, 7.728, 22.217], [1.43, 6.444, 17.788], [6.61, 7.735, 19.964], [2.466, 10.375, 13.76], [3.312, 0.528, 11.902], [5.372, 1.654, 11.628], [7.803, 10.012, 16.324], [5.134, 7.669, 14.59], [8.591, 2.896, 16.315], [7.704, 1.397, 14.991], [7.344, 2.155, 18.003], [5.07, 5.633, 14.209], [0.251, 5.635, 14.184], [4.982, 4.562, 16.888], [9.116, 8.421, 11.922], [8.382, 9.057, 14.355], [7.666, 0.253, 13.212], [6.639, 9.631, 18.274], [9.838, 2.951, 18.371], [4.06, 2.694, 15.977], [8.871, 6.461, 13.737], [9.664, 0.941, 16.538]]}, "notes_on_the_results": {"known_limit": "Where our DFT code holds a lanthanide's 4f shell in the core, it uses pslibrary's PAW files with an added f projector. That projector was set by agreement with VASP, so a repeat in VASP isn't wholly independent. "}, "run_times": ["melt and quench of 2 cells with the learned potential PET-MAD, 64 runs (164 atoms): 2,667 to 5,602 s each on 4 vCPUs (AMD EPYC, Intel Xeon).", "r²SCAN relaxation in our DFT code, 127 runs (164 atoms): 112 to 2,844 s each on 16 vCPUs (AMD EPYC, Intel Xeon).", "HSE06 single point in our DFT code, 4 runs (164 atoms): 563 to 2,771 s each on 16 vCPUs (AMD EPYC, Intel Xeon)."]}